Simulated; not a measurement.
{"formula": "Rb4SnO4", "space_group": "P-1", "property": "effective masses", "method": {"name": "r²SCAN without spin–orbit coupling or phonons, as the bare bands' conductivity masses, averaged over each edge's carriers at 300 K", "program": "The DFT code and BoltzTraP2 26.3.1", "known_error": "We have no test on bands as narrow as its holes', whose masses depend strongly on the functional, and whose real carriers often hop as small polarons, while in our tests the electrons' masses of 12 semiconductors were 8% off HSE06's."}, "notes": ["A carrier's mass is the harmonic mean over directions.", "The distance to the next band is the least at one k-point, among the states within 0.1 eV of the edge.", "Coordinates of k are in the reciprocal axes of the conventional cell.", "The remaining notes are on the crystal's structure and ground state.", "The gap in r²SCAN is typically 20 to 30% too narrow, by our tests."], "values": {"electron_mass_mₑ": 0.43, "electron_masses_by_direction_mₑ": {"at 5° from the normal to the bc plane": 0.42, "at 12° from the normal to the ab plane": 0.43, "at 13° from b": 0.44}, "electron_density_of_states_mass_mₑ": 0.42, "effective_density_of_conduction_states_at_300_K_per_cm3": 6.9e+18, "conduction_bottom_at": "Γ", "distance_to_the_next_conduction_band_eV": 1.69, "hole_mass_mₑ": 6.7, "hole_masses_by_direction_mₑ": {"at 12° from [110]": 4.0, "at 11° from [1−11]": 6.9, "at 21° from [10−1]": 19}, "hole_density_of_states_mass_mₑ": 6.3, "effective_density_of_valence_states_at_300_K_per_cm3": 4e+20, "valence_top_at": "zone-boundary point k = (0.5, 0.5, 0)", "distance_to_the_next_valence_band_eV": 0.0}, "structure": {"cell": {"a": 6.787, "b": 6.816, "c": 10.127, "alpha": 71.57, "beta": 79.09, "gamma": 66.5}, "sites": [["Rb", "2i", 0.2139, 0.4658, 0.1217], ["Rb", "2i", 0.2371, 0.2633, 0.5318], ["Rb", "2i", 0.2572, 0.9114, 0.3374], ["Rb", "2i", 0.278, 0.0065, 0.9426], ["Sn", "2i", 0.2747, 0.6564, 0.7475], ["O", "2i", 0.039, 0.7999, 0.8745], ["O", "2i", 0.1266, 0.6632, 0.5957], ["O", "2i", 0.4497, 0.3529, 0.8505], ["O", "2i", 0.4613, 0.8348, 0.6881]], "relaxed_in": "r²SCAN", "starting_structure": "a measured one from the Crystallography Open Database"}, "ground_state": {"method": "r²SCAN", "program": "dft", "energy_above_hull_meV_per_atom": 0, "magnetic_order": "none"}, "run_times": {"this_property": ["r²SCAN single point with band energies, 5 runs (18 atoms, 24 k-points): from 12 s (bands at 71 k-points) to 31 s (bands at 320 k-points) on 16 vCPUs (AMD EPYC), summing to 1.8 min.", "BoltzTraP2, band interpolation and Boltzmann transport (18 atoms, 13 bands, 554 irreducible k-points): 12 s on 4 vCPUs (AMD EPYC).", "Together these used 30 vCPU-minutes."]}}